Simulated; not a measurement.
{"formula": "Ni4CuZn5", "space_group": "P4/mmm", "property": "electric field gradients and quadrupole couplings", "method": {"name": "r²SCAN", "program": "our DFT code", "known_error": "In our tests on 74 crystals, 83 quadrupole couplings of various elements lay typically 10% from the measured ones, and within 25% four times in five, though small ones can be far off."}, "notes": ["The gradients are for atoms at rest. Vzz is the tensor's principal value of largest size. A coupling is the size of eQVzz/h, for the isotope's tabulated quadrupole moment Q (Stone, IAEA, INDC(NDS)-0833, 2021). A site's number counts its element's sites in the structure's order."], "caution": "Some of these results are doubtful; see the notes after them.", "values": {"sites": {"Ni1": {"Vzz_1e21_V_per_m2": 1.74, "asymmetry": 0.0, "isotope": "61Ni", "quadrupole_coupling_size_MHz": 6.81, "highest_NQR_line_MHz": 3.4}, "Ni2": {"Vzz_1e21_V_per_m2": 1.91, "asymmetry": 0.0, "isotope": "61Ni", "quadrupole_coupling_size_MHz": 7.48, "highest_NQR_line_MHz": 3.74}, "Cu": {"Vzz_1e21_V_per_m2": 1.57, "asymmetry": 0.0, "Vzz_axis": "along c", "isotope": "63Cu", "quadrupole_coupling_size_MHz": 8.36, "highest_NQR_line_MHz": 4.18}, "Zn1": {"Vzz_1e21_V_per_m2": -1.33, "asymmetry": 0.0, "isotope": "67Zn", "quadrupole_coupling_size_MHz": 3.93, "highest_NQR_line_MHz": 1.18}, "Zn2": {"Vzz_1e21_V_per_m2": -0.87, "asymmetry": 0.0, "isotope": "67Zn", "quadrupole_coupling_size_MHz": 2.57, "highest_NQR_line_MHz": 0.772}, "Zn3": {"Vzz_1e21_V_per_m2": -1.17, "asymmetry": 0.0, "isotope": "67Zn", "quadrupole_coupling_size_MHz": 3.46, "highest_NQR_line_MHz": 1.04}}}, "structure": {"cell": {"a": 2.69, "c": 16.236}, "sites": [["Ni", "2g", 0, 0, 0.2047], ["Ni", "2g", 0, 0, 0.4016], ["Cu", "1a", 0, 0, 0], ["Zn", "1d", 0.5, 0.5, 0.5], ["Zn", "2h", 0.5, 0.5, 0.1065], ["Zn", "2h", 0.5, 0.5, 0.3035]], "relaxed_in": "r²SCAN", "starting_structure": "a calculated one from the Alexandria database"}, "ground_state": {"method": "r²SCAN", "program": "our DFT code", "energy_above_hull_meV_per_atom": 3, "magnetic_order": "none"}, "notes_on_the_results": {"notes": ["By Löwdin's projections, Cu's d orbitals hold 9.82 electrons, and dxy + dx²−y² − (dxz + dyz)/2 − dz² is 0.00, with z along the axis of Vzz. These counts move charge from anions to cations, so they compare only between sites with like neighbours, and to about 0.03 electron. A positive imbalance makes Vzz more positive, but uneven p orbitals, which aren't counted, often outweigh it.", "The gradient at Ni1 and Ni2 is less sure than the known error says. In our repeats of gradients over 0.3 × 10²¹ V/m² that passed our other checks, our DFT code's and VASP's sizes differed by over a quarter at 17 of 48 sites of Ni and 12 of 44 of Ir, against 4% of all others.", "At Ni1, Ni2, Zn1, Zn2 and Zn3, a coarser mesh of k-points may change the gradient by up to a quarter, or by 0.04 × 10²¹ V/m² where it is small."]}, "run_times": {"this_property": ["Our DFT code, r²SCAN single point with electric field gradients, 2 runs (10 atoms): 16 s (1,734 k-points) and 26 s (3,456 k-points) on 16 vCPUs.", "Our DFT code, r²SCAN single point (10 atoms, 784 k-points): 38 s on 4 vCPUs (AMD EPYC).", "Together these used 14 vCPU-minutes."]}}